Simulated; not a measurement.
{"formula": "Rb5Se3", "space_group": "I4/m", "property": "refractive index and optical absorption", "method": {"name": "r²SCAN+rVV10 by independent particles, moved to HSE06's gap, without excitons, local fields, phonons or spin–orbit coupling", "program": "dft", "known_error": "In our tests on 54 crystals with direct gaps over 1.2 eV, it missed the refractive index measured below the gap by 3% on average, while Abbe numbers were about a quarter too high, and absorption near the edge was often only half the measured."}, "notes": ["Local fields, which are strong in a molecule or a molecular ion, would lower the index most along its bonds, and can halve the birefringence.", "The onsets share the error of HSE06's gap. In our tests on 150 semiconductors to which it gave 1 to 4 eV, HSE06 missed the measured gap by 0.3 eV on average, and was up to about 1 eV too narrow in ionic ones.", "Coordinates of k are in the reciprocal axes of the conventional cell."], "caution": "Some of these results are doubtful; see the notes after them.", "values": {"refractive_index_at_long_wavelengths": 1.93, "electronic_permittivity": 3.73, "refractive_index_at_589_nm": 2.01, "refractive_index_at_589_nm_by_polarisation": {"across c": 1.97, "along c": 2.09}, "birefringence_at_long_wavelengths": 0.092, "birefringence_at_589_nm": 0.122, "abbe_number": null, "onset_of_direct_absorption_at_1_per_μm_eV": 3.42, "onset_above_band_gap_eV": 1.71, "onset_of_direct_absorption_at_10_per_μm_eV": 4.43, "direct_absorption_at_589_nm_per_μm": 0.64, "efficiency_of_an_ideal_solar_cell_0.5_μm_thick_by_direct_absorption_percent": 10.7}, "structure": {"cell": {"a": 13.352, "c": 6.298}, "sites": [["Rb", "4d", 0, 0.5, 0.25], ["Rb", "8h", 0.0877, 0.2148, 0], ["Rb", "8h", 0.2741, 0.4076, 0], ["Se", "4e", 0, 0, 0.3076], ["Se", "8h", 0.1548, 0.6566, 0]], "relaxed_in": "r²SCAN+rVV10", "starting_structure": "a guess, made by putting other elements into another crystal's structure, and relaxing or resizing it with learned potentials"}, "ground_state": {"method": "r²SCAN+rVV10", "program": "dft", "energy_above_hull_meV_per_atom": 0, "magnetic_order": "none"}, "notes_on_the_results": {"notes": ["Every transition is moved up by 0.70 eV, which makes the least direct gap 1.82 eV, as in HSE06. The band gap in HSE06 is 1.71 eV, and without phonons nothing is absorbed between the two.", "The transition across r²SCAN+rVV10's least direct gap, at a point near k = (0, 0, 0.5), is weak: its Kane energy 2|p|²/m is 0.01 eV, as a mean over polarisations (0.02 across c and 0.00 along c). That is summed over the 2 transitions within about 0.03 eV of the lowest. No transition at that point up to 3.0 eV higher has a mean Kane energy of 1 eV.", "Direct absorption that is under 1 per μm, but can still matter in a thick piece, begins at the least direct gap of 1.82 eV.", "Some polarisation reaches 1 per μm at 2.44 eV, but from 2.88 to 3.41 eV none does, and only at 3.48 eV do they all. By axis, it is first reached at 3.42 eV across c and 2.44 eV along c. In between, the strongest absorption falls back to 0.78 per μm, at 3.37 eV.", "Up to 9 eV, the mean ε₂, smoothed by 0.1 eV, has peaks of 5.6 at 5.1 eV, 5.5 at 5.9 eV and 4.6 at 7.2 eV.", "Light of 589 nm lies above the direct gap, so the index there is the real part of a complex one, which we haven't tested and which can change fast with the wavelength. The mean index rises by 0.0268 from 656 to 486 nm, for an Abbe number of 37.8, which doesn't count, since the crystal absorbs at or near those wavelengths.", "Sunlight (AM1.5G) offers 22.2 mA/cm² above the band gap of 1.71 eV, of which a film 500 nm thick on a mirror, with no reflection at its front, absorbs 8.4 by direct transitions. With only the radiative loss of a perfect absorber with that gap, a film's efficiency would be 10.7%.", "Spin–orbit coupling, which is left out, narrows the band gap by 0.06 eV, and may move the onsets by as much.", "A weaker band lies below the main absorption, and the onset at 1 per μm may be either's.", "The remaining notes are on the crystal's structure and ground state.", "At its size, the gap in r²SCAN+rVV10 is typically 20 to 40% too narrow, by our tests, and can be under half the real one."]}, "run_times": {"this_property": ["HSE06 single point with band energies (16 atoms, 24 k-points, bands at 2 k-points): 33 s on 32 vCPUs (Intel Xeon).", "r²SCAN+rVV10 single point with independent-particle optics (16 atoms, 45 k-points, 189 bands, k·p interpolation between the k-points): 1.8 min on 4 vCPUs (Intel Xeon).", "r²SCAN+rVV10 single point with independent-particle optics (16 atoms, 45 k-points, 1 k-point for the optics, 27 empty bands): 72 s on 4 vCPUs (Intel Xeon).", "Together these used 29 vCPU-minutes."]}}